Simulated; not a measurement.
{"material": "amorphous Al₀.₈B₀.₂O₁.₅ on GaN", "family": "amorphous insulators on GaN and silicon carbide", "design": {"channel": "GaN", "host": "Al", "guest": "B", "share": 0.2, "nitrogen": 0}, "what": "one cell of amorphous Al₀.₈B₀.₂O₁.₅", "formula": "Al40B10O75", "method": "Quenched from the melt with the learned potential PET-MAD, which also gave the vibrations, and relaxed with its cell in r²SCAN (our DFT code). The gap with vibrations is from one snapshot, so its difference from the gap at rest is noisy. A gap is at Γ. It passes over one filled level for every 20 anions, and up to as many empty ones that are spread over fewer than ten atoms. Our DFT code is version 0.2.0, and VASP is version 6.6.1, in our patched build r10. PET-MAD gives forces in two ways, as the gradient of its energy and by a quicker direct prediction, which needn't agree with it. This cell was quenched with the gradient, and the glasses in the method's own check against measurements with the direct forces. The optical permittivity is from r²SCAN in VASP.", "check_against_measurements": {"summary": "Barriers for holes were compared with 18 photoemission values from three groups, mostly of simple oxides on GaN. A change of insulator within one group's values was 0.63 eV off, against 1.03 eV for predicting no change, but among the metal oxides alone it was hardly better than predicting no change. Barriers for electrons failed the same check (1.6 eV off, no better than no change), and oxynitrides, the interface's own dipole and the other properties are unchecked.", "properties": {"barrier for holes": {"bar": "missed, with an error in a change of 0.63 eV, where 0.5 was allowed and predicting no change gives 1.03", "least_change_taken_as_resolved": "0.65 eV"}}, "failed": {"barrier for electrons": "an error in a change of 1.63 eV, against a bar of 0.50 and 1.60 for predicting no change"}}, "known_limit": "Against 12 measured cases on GaN and SiC, ten of this method's conduction edges were within about 0.8 eV, as often high as low. MgO's was about 3 eV too low, and that of an oxide of Al and Ti 1.5 eV too high. So a change in the barrier for electrons between insulators was no better than predicting none.", "caveats": ["By our own rule, a cell is partly crystallised if its cations' strongest Bragg peak is over half a perfect crystal's. Glassy ones have 0.15 to 0.4 of it, and some lie between.", "The hybrid's gaps of these glasses can miss those of real films by about 2 eV either way. Silica's is 9.9 eV against a measured 8.9 (Afanas'ev and Stesmans, 2000), and MgO's barriers on GaN are 2.3 eV for holes and 0.1 for electrons, against a measured 1.2 and 2.8 (Supardan and colleagues, 2019)."], "quench_ps": 13.8, "partly_crystallised": false, "density_g_cm3": 2.652, "optical_permittivity_zz": 2.513, "gap_ev": {"r2scan": 4.617, "hse06": 5.707, "dielectric_dependent_pbe0": 7.938, "dielectric_dependent_pbe0_with_vibrations": 7.348}, "cations": {"Al": {"anions_around": 4.45, "median_bond_angstrom": 1.811}, "B": {"anions_around": 3.1, "median_bond_angstrom": 1.384}}, "largest_force_left_ev_angstrom": 0.045, "structure_from_learned_potential": {"lattice_angstrom": [[11.436, 0.0, 0.0], [0.0, 11.436, 0.0], [0.0, 0.0, 11.436]], "sites_fractional": [["O", 0.2296, 0.5676, 0.5551], ["O", 0.8475, 0.7211, 0.0523], ["O", 0.157, 0.208, 0.3349], ["O", 0.6434, 0.9457, 0.1561], ["Al", 0.4357, 0.2645, 0.4405], ["O", 0.0994, 0.3665, 0.5291], ["Al", 0.0892, 0.6331, 0.7686], ["O", 0.2244, 0.9556, 0.7047], ["Al", 0.4275, 0.2809, 0.7181], ["O", 0.1235, 0.769, 0.4592], ["O", 0.5564, 0.7646, 0.2861], ["O", 0.8882, 0.5486, 0.2865], ["Al", 0.2956, 0.6095, 0.9365], ["O", 0.8885, 0.1265, 0.734], ["Al", 0.4134, 0.8186, 0.2611], ["O", 0.3796, 0.1099, 0.232], ["Al", 0.9491, 0.8047, 0.9648], ["Al", 0.524, 0.4911, 0.0541], ["Al", 0.2884, 0.819, 0.7536], ["Al", 0.1483, 0.2805, 0.206], ["B", 0.361, 0.2523, 0.9415], ["B", 0.7394, 0.3777, 0.9792], ["Al", 0.6509, 0.298, 0.2204], ["Al", 0.4181, 0.2703, 0.19], ["O", 0.0741, 0.0818, 0.8515], ["Al", 0.0815, 0.2238, 0.4625], ["B", 0.1213, 0.6793, 0.0958], ["O", 0.8977, 0.1822, 0.2256], ["Al", 0.0431, 0.0739, 0.6985], ["O", 0.8661, 0.4661, 0.5078], ["O", 0.9315, 0.2264, 0.4281], ["Al", 0.5483, 0.903, 0.0304], ["O", 0.6301, 0.6038, 0.1012], ["O", 0.1321, 0.1457, 0.5938], ["B", 0.7082, 0.0176, 0.4411], ["O", 0.285, 0.3619, 0.1874], ["Al", 0.8522, 0.6218, 0.7453], ["Al", 0.2137, 0.8709, 0.3708], ["O", 0.5342, 0.3604, 0.1341], ["O", 0.2415, 0.2672, 0.9063], ["O", 0.2931, 0.3638, 0.6921], ["O", 0.5213, 0.2665, 0.3169], ["Al", 0.7023, 0.8203, 0.5955], ["Al", 0.1866, 0.3792, 0.8052], ["O", 0.4061, 0.5152, 0.9651], ["O", 0.0288, 0.3816, 0.183], ["O", 0.0446, 0.3323, 0.7737], ["O", 0.6832, 0.3766, 0.5433], ["O", 0.8573, 0.3341, 0.6598], ["O", 0.3067, 0.7484, 0.8855], ["O", 0.6243, 0.8034, 0.957], ["Al", 0.3732, 0.0393, 0.0775], ["B", 0.8717, 0.236, 0.3273], ["O", 0.5665, 0.3979, 0.7216], ["O", 0.4474, 0.2712, 0.8701], ["O", 0.3681, 0.7684, 0.6317], ["O", 0.3746, 0.94, 0.3483], ["O", 0.8288, 0.7426, 0.6497], ["O", 0.6331, 0.4306, 0.954], ["B", 0.3738, 0.0589, 0.3428], ["O", 0.7535, 0.9395, 0.676], ["Al", 0.8783, 0.6818, 0.2005], ["Al", 0.9001, 0.2736, 0.8048], ["B", 0.4749, 0.8089, 0.6604], ["O", 0.5733, 0.7561, 0.6218], ["Al", 0.7403, 0.0906, 0.6717], ["O", 0.3719, 0.1202, 0.4476], ["O", 0.7748, 0.3188, 0.3207], ["Al", 0.6783, 0.472, 0.8073], ["O", 0.001, 0.9343, 0.6418], ["O", 0.1831, 0.5325, 0.8486], ["O", 0.6209, 0.125, 0.756], ["O", 0.4734, 0.9039, 0.7381], ["O", 0.9646, 0.7011, 0.8429], ["O", 0.0336, 0.647, 0.1705], ["O", 0.901, 0.1929, 0.9543], ["B", 0.7859, 0.4231, 0.5986], ["O", 0.8048, 0.7777, 0.2821], ["Al", 0.2147, 0.6475, 0.4316], ["Al", 0.1228, 0.9249, 0.0967], ["Al", 0.1586, 0.1447, 0.9628], ["Al", 0.706, 0.6852, 0.9905], ["O", 0.3324, 0.3699, 0.439], ["O", 0.798, 0.3732, 0.8723], ["O", 0.7194, 0.1019, 0.5174], ["Al", 0.1326, 0.8604, 0.5918], ["Al", 0.929, 0.2604, 0.0986], ["O", 0.8855, 0.9107, 0.8648], ["Al", 0.2469, 0.4205, 0.5492], ["O", 0.6516, 0.1556, 0.1579], ["O", 0.6539, 0.5249, 0.3364], ["Al", 0.2761, 0.0608, 0.5965], ["O", 0.088, 0.2066, 0.0815], ["O", 0.4768, 0.0184, 0.9523], ["O", 0.1745, 0.5406, 0.3153], ["Al", 0.4946, 0.046, 0.7909], ["Al", 0.7854, 0.4674, 0.376], ["O", 0.7402, 0.6097, 0.8611], ["Al", 0.6836, 0.8588, 0.296], ["O", 0.7557, 0.5148, 0.6787], ["O", 0.4344, 0.5645, 0.2032], ["B", 0.5899, 0.3585, 0.6105], ["O", 0.1568, 0.9032, 0.2369], ["O", 0.9829, 0.9559, 0.0428], ["B", 0.67, 0.0536, 0.205], ["O", 0.6892, 0.8963, 0.457], ["Al", 0.574, 0.613, 0.2486], ["O", 0.1008, 0.7763, 0.0284], ["O", 0.9869, 0.5488, 0.6922], ["O", 0.1497, 0.7532, 0.704], ["Al", 0.2906, 0.5178, 0.2088], ["O", 0.7145, 0.0294, 0.3179], ["O", 0.419, 0.8891, 0.1222], ["Al", 0.9367, 0.0459, 0.923], ["Al", 0.9838, 0.4154, 0.6156], ["O", 0.5029, 0.2825, 0.5768], ["O", 0.2076, 0.9615, 0.4938], ["O", 0.3825, 0.1274, 0.7003], ["Al", 0.8841, 0.8709, 0.7176], ["O", 0.7825, 0.3462, 0.0846], ["O", 0.2268, 0.0199, 0.0273], ["O", 0.2201, 0.6107, 0.0866], ["O", 0.3713, 0.2008, 0.0497], ["O", 0.3049, 0.7357, 0.3337], ["Al", 0.0339, 0.513, 0.2558]]}, "structure_after_r2scan": {"lattice_angstrom": [[11.503, -0.037, -0.354], [-0.037, 11.309, 0.168], [-0.354, 0.168, 11.506]], "sites_fractional": [["O", 0.2181, 0.5647, 0.5607], ["O", 0.8487, 0.7242, 0.0454], ["O", 0.1649, 0.2099, 0.3525], ["O", 0.6382, 0.9654, 0.1647], ["Al", 0.4226, 0.2654, 0.4453], ["O", 0.0891, 0.3654, 0.5259], ["Al", 0.0861, 0.6305, 0.7681], ["O", 0.2296, 0.9557, 0.7055], ["Al", 0.4254, 0.2762, 0.7216], ["O", 0.1157, 0.7624, 0.4434], ["O", 0.5742, 0.7605, 0.2843], ["O", 0.896, 0.5554, 0.2817], ["Al", 0.2927, 0.6049, 0.9402], ["O", 0.8484, 0.1278, 0.7731], ["Al", 0.4197, 0.7971, 0.2662], ["O", 0.3804, 0.108, 0.2359], ["Al", 0.952, 0.8012, 0.9549], ["Al", 0.5394, 0.4778, 0.0298], ["Al", 0.288, 0.8133, 0.7518], ["Al", 0.1625, 0.2839, 0.2235], ["B", 0.3523, 0.2511, 0.9448], ["B", 0.7636, 0.3767, 0.9722], ["Al", 0.6357, 0.3237, 0.2552], ["Al", 0.4212, 0.2704, 0.1892], ["O", 0.0742, 0.0789, 0.8395], ["Al", 0.08, 0.2187, 0.4674], ["B", 0.1236, 0.6826, 0.0927], ["O", 0.9004, 0.1795, 0.2217], ["Al", 0.1031, 0.0418, 0.7014], ["O", 0.8555, 0.4701, 0.5047], ["O", 0.9325, 0.2047, 0.4277], ["Al", 0.5428, 0.907, 0.0422], ["O", 0.625, 0.6022, 0.0867], ["O", 0.1486, 0.1403, 0.5913], ["B", 0.7026, 0.0237, 0.4479], ["O", 0.294, 0.3673, 0.1961], ["Al", 0.8528, 0.6225, 0.7425], ["Al", 0.2202, 0.8671, 0.3663], ["O", 0.5295, 0.3756, 0.1421], ["O", 0.2314, 0.267, 0.9116], ["O", 0.2898, 0.3601, 0.6939], ["O", 0.5082, 0.2785, 0.3291], ["Al", 0.6933, 0.8201, 0.5954], ["Al", 0.1879, 0.3772, 0.8015], ["O", 0.4075, 0.5132, 0.9662], ["O", 0.0396, 0.3821, 0.1912], ["O", 0.0456, 0.3354, 0.7593], ["O", 0.6709, 0.3775, 0.5441], ["O", 0.8539, 0.331, 0.6529], ["O", 0.3006, 0.7448, 0.8863], ["O", 0.6253, 0.8179, 0.9685], ["Al", 0.3632, 0.0366, 0.0805], ["B", 0.8755, 0.2258, 0.3232], ["O", 0.5666, 0.3955, 0.7233], ["O", 0.4347, 0.2734, 0.8737], ["O", 0.3585, 0.7583, 0.6315], ["O", 0.3848, 0.9308, 0.35], ["O", 0.8268, 0.7458, 0.6427], ["O", 0.6493, 0.4193, 0.9494], ["B", 0.3802, 0.0505, 0.3439], ["O", 0.7459, 0.939, 0.676], ["Al", 0.8871, 0.6948, 0.1958], ["Al", 0.9058, 0.2753, 0.7995], ["B", 0.4645, 0.803, 0.6622], ["O", 0.5634, 0.7616, 0.6215], ["Al", 0.7183, 0.0896, 0.685], ["O", 0.3755, 0.1115, 0.4492], ["O", 0.7843, 0.3157, 0.3201], ["Al", 0.6833, 0.4714, 0.802], ["O", 0.006, 0.9376, 0.6272], ["O", 0.1833, 0.528, 0.8475], ["O", 0.6016, 0.1157, 0.7644], ["O", 0.4582, 0.8914, 0.7459], ["O", 0.9677, 0.6848, 0.8482], ["O", 0.0388, 0.6529, 0.1676], ["O", 0.9551, 0.2048, 0.9523], ["B", 0.7791, 0.4232, 0.5941], ["O", 0.8151, 0.7897, 0.2739], ["Al", 0.2143, 0.6436, 0.4342], ["Al", 0.1155, 0.9325, 0.0936], ["Al", 0.1302, 0.1552, 0.9682], ["Al", 0.7037, 0.6919, 0.9824], ["O", 0.3252, 0.3752, 0.4481], ["O", 0.8083, 0.3747, 0.8625], ["O", 0.699, 0.1041, 0.5275], ["Al", 0.1221, 0.8458, 0.5722], ["Al", 0.9509, 0.263, 0.1046], ["O", 0.9016, 0.9024, 0.8442], ["Al", 0.2377, 0.4173, 0.5519], ["O", 0.6347, 0.1805, 0.1811], ["O", 0.6573, 0.4946, 0.3052], ["Al", 0.2871, 0.0571, 0.5831], ["O", 0.1059, 0.2033, 0.107], ["O", 0.4617, 0.0155, 0.9563], ["O", 0.1809, 0.5411, 0.3157], ["Al", 0.4797, 0.0356, 0.799], ["Al", 0.7992, 0.4665, 0.3623], ["O", 0.733, 0.6165, 0.8534], ["Al", 0.6932, 0.8668, 0.2959], ["O", 0.7551, 0.5151, 0.6749], ["O", 0.4246, 0.6043, 0.2212], ["B", 0.5836, 0.357, 0.613], ["O", 0.157, 0.9047, 0.2332], ["O", 0.9767, 0.9624, 0.0288], ["B", 0.6624, 0.0737, 0.2178], ["O", 0.6904, 0.8975, 0.4565], ["Al", 0.5769, 0.61, 0.2329], ["O", 0.1023, 0.7824, 0.0251], ["O", 0.9825, 0.552, 0.6844], ["O", 0.1432, 0.7524, 0.6979], ["Al", 0.2953, 0.5242, 0.2151], ["O", 0.7188, 0.0424, 0.3281], ["O", 0.4176, 0.8844, 0.1298], ["Al", 0.9308, 0.0496, 0.8963], ["Al", 0.9807, 0.4145, 0.6147], ["O", 0.4957, 0.279, 0.5824], ["O", 0.2141, 0.9479, 0.4936], ["O", 0.3784, 0.1229, 0.7], ["Al", 0.886, 0.8802, 0.6974], ["O", 0.8212, 0.3542, 0.0723], ["O", 0.2166, 0.026, 0.0249], ["O", 0.2181, 0.6088, 0.0849], ["O", 0.374, 0.2017, 0.054], ["O", 0.3072, 0.7346, 0.3501], ["Al", 0.0397, 0.5168, 0.2533]]}, "run_times": ["r²SCAN and HSE06 on the channel's crystal in our DFT code (4 atoms): 11 s on 16 vCPUs (Intel Xeon).", "melt and quench of the insulator on the channel with PET-MAD, 10 runs (302 atoms): 842 to 2,410 s each on 16 vCPUs (AMD EPYC, Intel Xeon).", "r²SCAN relaxation of the stack in our DFT code, 10 runs (392 atoms): 344 to 1,268 s each on 16 vCPUs (AMD EPYC, Intel Xeon).", "melt, quench and vibrations of the glass with PET-MAD, on its energy's gradient, 6 runs (125 atoms): 3,114 to 3,451 s each on 4 vCPUs (Intel Xeon).", "r²SCAN relaxation of the glass in our DFT code, 6 runs (125 atoms): 137 to 640 s each on 16 vCPUs (AMD EPYC, Intel Xeon).", "levels of the glass in our DFT code, once with HSE06 and twice with dielectric-dependent PBE0, 6 runs (125 atoms): 153 to 411 s each on 16 vCPUs (AMD EPYC, Intel Xeon)."]}